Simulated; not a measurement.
{"formula": "KTl3(SeO3)2", "space_group": "C2/m", "property": "orbital make-up of the electronic states", "method": {"name": "r²SCAN, with Löwdin's projections of the states", "program": "our DFT code", "known_error": "In our tests on 61 crystals, our DFT code and VASP agreed within 0.05 eV on a centre and 1 point on a share nine times in ten, but another choice of orbitals often changes a share by 10 to 60% of itself, and typically moves a centre by 0.1 eV, or by 0.3 for an early metal's d and 0.7 for a metal's p."}, "notes": ["Our DFT code projects the states on free atoms' orbitals, made orthogonal by Löwdin's method, and our own script averages over energy, so counts and shares are approximate.", "A shell's centre is the mean energy of the middle 80% of its filled states, over all its element's atoms, and its marks are the means around their 10% and 90% points. Its count includes its share of the bonds, so a formally empty shell has one too.", "What a shell has below the lowest energy that is counted, as in the 2s bands of N, O and F, is left out, so its count can be short.", "Energies are from the valence-band top, and states are counted down to −12 eV, or −17 for K 3p and Tl 6s. A shell may have gaps between its marks, so its centre is a mean and needn't be a level. Weight in a distant band can pull a mark far out, and the centre too.", "The shares of the highest filled and the lowest empty state are means over any states that are degenerate with them. Those within 0.3 eV can differ, since a flatter band nearby can outweigh that state.", "The rest of the states lies in shells that aren't named, such as most elements' outer s, or in no orbital, as between the atoms. Most metals' empty p shells aren't projected on, so their neighbours' counts and shares take in part of that weight.", "These states are calculated without spin–orbit coupling, which would split Se 4p and Tl 6p.", "The remaining notes are on the crystal's structure and ground state.", "The gap in r²SCAN is typically 20 to 30% too narrow, by our tests.", "With spin–orbit coupling a gap in r²SCAN is usually too narrow, so it needn't be nearer the real one than the gap without."], "structure": {"cell": {"a": 11.19, "b": 5.934, "c": 7.308, "beta": 101.67}, "sites": [["K", "2a", 0, 0, 0], ["Tl", "2c", 0, 0, 0.5], ["Tl", "4i", 0.3284, 0, 0.3479], ["Se", "4i", 0.3361, 0, 0.8418], ["O", "4i", 0.1835, 0, 0.8223], ["O", "8j", 0.1388, 0.2742, 0.2911]], "relaxed_in": "r²SCAN", "starting_structure": "a calculated one, made by putting other elements into a structure from the Materials Project or the Crystallography Open Database and relaxing it with the learned potential PET-OMat"}, "values": {"filled_shells": {"K 3p": {"electrons_per_atom": 6.0, "centre_eV": -12.26, "lower_mark_eV": -12.3, "upper_mark_eV": -12.1}, "Tl 6s": {"electrons_per_atom": 1.8, "centre_eV": -3.33, "lower_mark_eV": -5.7, "upper_mark_eV": -0.7}, "Tl 6p": {"electrons_per_atom": 0.7, "centre_eV": -3.07, "lower_mark_eV": -6.5, "upper_mark_eV": -0.8}, "Se 4p": {"electrons_per_atom": 2.2, "centre_eV": -4.96, "lower_mark_eV": -6.5, "upper_mark_eV": -1.6}, "O 2p": {"electrons_per_atom": 4.9, "centre_eV": -2.69, "lower_mark_eV": -5.9, "upper_mark_eV": -0.9}}, "shares_within_0.3_eV_of_the_valence_band_top_percent": {"O 2p": 59, "Tl 6s": 18, "Se 4p": 10, "Tl 6p": 4, "the rest": 9}, "shares_within_0.3_eV_of_the_conduction_band_bottom_percent": {"Tl 6p": 68, "O 2p": 9, "Se 4p": 9, "Tl 6s": 2, "the rest": 12}, "shares_of_the_highest_filled_state_percent": {"O 2p": 54, "Tl 6s": 25, "Se 4p": 9, "Tl 6p": 3, "the rest": 9}, "shares_of_the_lowest_empty_state_percent": {"Tl 6p": 68, "Se 4p": 9, "O 2p": 8, "Tl 6s": 1, "the rest": 14}}, "ground_state": {"method": "r²SCAN", "program": "our DFT code", "energy_above_hull_meV_per_atom": 12, "magnetic_order": "none"}, "notes_on_the_results": {"notes": ["The highest energy at which K 3p holds most of the states is −12.13 eV, and the next band begins 1.10 eV above that."]}, "run_times": {"this_property": ["Our DFT code, r²SCAN single point with density of states (12 atoms, 100 k-points, 968-point k-mesh for the density of states): 33 s on 16 vCPUs (Intel Xeon)."]}}